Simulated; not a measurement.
{"formula": "BaAg2Au", "space_group": "R-3m", "property": "plasma frequency and Fermi velocity", "method": {"name": "r²SCAN", "program": "The DFT code and BoltzTraP2 26.3.1", "known_error": "In our tests on 28 metals, its plasma frequencies missed the measured ones by 13% in the median and were mostly too high, most of all in the magnets Fe and FeSn, at 1.7 and 2.6 times the measured."}, "notes": ["BoltzTraP2 interpolated the bands from 550 irreducible k-points. The sums over the Fermi surface are at 300 K, without spin–orbit coupling. The plasma frequency is Drude's, unscreened. All electrons are taken to have one mean free path λ, which isn't calculated. Correlations that make electrons heavier are left out."], "values": {"plasma_frequency_eV": 4.59, "rms_fermi_velocity_1e5_m_per_s": 7.33, "resistivity_times_mean_free_path_1e-16_ohm_m2": 18.2, "lowest_plasma_frequency_eV": 3.1, "highest_plasma_frequency_eV": 5.18, "resistivity_times_mean_free_path_along_best_axis_1e-16_ohm_m2": 14.7, "resistivity_times_mean_free_path_along_worst_axis_1e-16_ohm_m2": 34.6}, "structure": {"cell": {"a": 4.764, "c": 16.418}, "sites": [["Ba", "3a", 0, 0, 0], ["Ag", "6c", 0, 0, 0.1999], ["Au", "3b", 0, 0, 0.5]], "relaxed_in": "r²SCAN", "starting_structure": "a calculated one from the Alexandria database"}, "ground_state": {"method": "r²SCAN", "program": "dft", "energy_above_hull_meV_per_atom": 108, "magnetic_order": "none"}, "notes_on_the_results": {"notes": ["The plasma frequency is 5.18 eV in the ab plane and 3.10 along c, with a root mean square of 4.59. On their own k-mesh, these sums have 0.40 states per eV and atom at the Fermi level.", "The resistivity times λ is 14.7 × 10⁻¹⁶ Ω m² in the ab plane and 34.6 along c, with a harmonic mean of 18.2."]}, "run_times": {"this_property": ["r²SCAN single point with band energies, 4 runs (4 atoms, 448 k-points): from 13 s (bands at 80 k-points) to 33 s (bands at 320 k-points) on 4 vCPUs (Intel Xeon), summing to 98 s.", "r²SCAN single point with band energies (4 atoms, 448 k-points, bands at 550 k-points): 8 s on 16 vCPUs (Intel Xeon).", "BoltzTraP2, band interpolation and Boltzmann transport, 3 runs (4 atoms, 3 bands): from 7 s (196 irreducible k-points) to 10 s (550 irreducible k-points) on 4 vCPUs (AMD EPYC), summing to 26 s.", "Together these used 10 vCPU-minutes."]}}